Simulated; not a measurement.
{"formula": "Ca4Au5Sn3", "space_group": "Cm", "property": "Mössbauer parameters", "of": {"nucleus": "119Sn"}, "method": {"name": "r²SCAN", "program": "dft", "known_error": "In our tests its isomer shifts missed 27 measured ones by 0.12 mm/s on average, and its splittings were typically a quarter off, and too large for tin(II)."}, "notes": ["The parameters are for atoms at rest. Velocities are for the γ ray of 23.87 keV. The splitting has the sign of eQVzz, for the excited level's tabulated quadrupole moment Q of −132 mb (Stone, IAEA, INDC(NDS)-0833, 2021). A site's number counts its element's sites in the structure's order.", "The isomer shift is against CaSnO₃ or SnO₂, from the density at the nucleus by a straight line that is fitted to the measured shifts of 27 sites. How well it ranks similar crystals hasn't been tested.", "Spin–orbit coupling is left out, which can move the gradients at and beside Au and Sn. In our tests it moved some heavy elements' by next to nothing, and Bi's in Bi₂Se₃ by over half."], "structure": {"cell": {"a": 11.183, "b": 4.696, "c": 10.896, "beta": 95.71}, "sites": [["Ca", "2a", 0, 0, 0], ["Ca", "2a", 0.2018, 0, 0.2724], ["Ca", "2a", 0.4969, 0, 0.493], ["Ca", "2a", 0.7041, 0, 0.8017], ["Au", "2a", 0.006, 0, 0.7061], ["Au", "2a", 0.29, 0, 0.9916], ["Au", "2a", 0.4952, 0, 0.2046], ["Au", "2a", 0.7035, 0, 0.0865], ["Au", "2a", 0.7849, 0, 0.4845], ["Sn", "2a", 0.2088, 0, 0.5817], ["Sn", "2a", 0.409, 0, 0.7816], ["Sn", "2a", 0.9055, 0, 0.2795]], "relaxed_in": "r²SCAN", "starting_structure": "a guess, made by putting other elements into another crystal's structure, and relaxing or resizing it with learned potentials"}, "values": {"sites": {"Sn1": {"isomer_shift_mm_per_s": 1.86, "quadrupole_splitting_mm_per_s": -0.64, "Vzz_1e21_V_per_m2": 7.74, "asymmetry": 0.14, "Vzz_axis": "towards a neighbouring Sn"}, "Sn2": {"isomer_shift_mm_per_s": 1.87, "quadrupole_splitting_mm_per_s": -0.71, "Vzz_1e21_V_per_m2": 8.35, "asymmetry": 0.36, "Vzz_axis": "towards a neighbouring Sn"}, "Sn3": {"isomer_shift_mm_per_s": 1.8, "quadrupole_splitting_mm_per_s": -0.43, "Vzz_1e21_V_per_m2": 5.09, "asymmetry": 0.38, "Vzz_axis": "at 75° to its shortest bond (to Au)"}}, "mean_isomer_shift_mm_per_s": 1.84}, "ground_state": {"method": "r²SCAN", "program": "dft", "energy_above_hull_meV_per_atom": 9, "magnetic_order": "none"}, "notes_on_the_results": {"notes": ["By Löwdin's projections, Sn1's valence shell holds 1.48 s and 3.22 p electrons, of which the p orbital along the axis of Vzz holds 0.96 electrons, and the two across it 1.13 each on average; Sn2's valence shell holds 1.47 s and 3.25 p electrons, of which the p orbital along the axis of Vzz holds 0.97 electrons, and the two across it 1.14 each on average; Sn3's valence shell holds 1.49 s and 3.42 p electrons, of which the p orbital along the axis of Vzz holds 1.13 electrons, and the two across it 1.15 each on average. These counts move charge from anions to cations, so they compare only between sites with like neighbours, and to about 0.03 electron. In our tests an imbalance of under 0.2 electron followed the gradient poorly. In a few test crystals an s electron was worth about +3.6 mm/s of shift, and a p electron −0.4."]}, "run_times": {"this_property": ["r²SCAN single point with electric field gradients, 2 runs (12 atoms): 32 s (800 k-points) and 32 s (384 k-points) on 16 vCPUs.", "r²SCAN single point (12 atoms, 384 k-points): 24 s on 16 vCPUs (AMD EPYC).", "Together these used 23 vCPU-minutes."]}}